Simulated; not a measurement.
{"formula": "Nb6MoCr", "space_group": "I4/mmm", "property": "magnetic ground state among collinear orders", "method": {"name": "r²SCAN", "program": "dft", "known_error": "On metals of V to Ni other than oxides and halides in our tests, it told rightly whether a magnet has a net moment or is an antiferromagnet in 82 of 96, made strong magnets' net moments 14% too large on average, and gave moments to 13 of 22 that have no magnetic order. Its competing phases and elements may have used any of our builds. Put on one zero, their energies agreed within 0.13 meV per atom in nine of ten, but about one magnetic run in fifty ended in another state."}, "notes": ["The moments are spins alone, and a site's is that within a sphere whose radius is about 0.4 of its atom's shortest bond.", "A label such as Nb1 counts that element's sites, in the structure's order.", "Moments that are too large can reverse the polarisation's sign, as they do in iron.", "r²SCAN puts the magnetic metals Cr, Fe and Co too low in energy beside many of their compounds, so one that has been made can seem unstable, most of all where that element is among its competing phases.", "In our tests r²SCAN made most magnetic metals' net moments too large, a few by over half. A weak moment can be several times too large, and even a large one may not be real."], "caution": "Some of these results are doubtful; see the notes after them.", "values": {"magnetic_order": "ferromagnetic", "kind_of_order_is_decided_in_this_method": true, "net_moment_μB_per_formula_unit": 1.12, "magnetisation_T": 0.096, "site_moments_μB": {"Nb1": -0.03, "Nb2": -0.14, "Mo": 0.03, "Cr": 1.84}, "spin_polarisation_at_fermi_level_percent": -24, "list_of_orders": [{"order": "spins opposed in none of the Cr–Cr pairs at 4.57 Å and all at 7.28 Å", "energy_meV_per_magnetic_atom": -1.5}, {"order": "parallel spins", "energy_meV_per_magnetic_atom": 0}, {"order": "spins opposed in all of the Cr–Cr pairs at 4.57 Å and half at 7.28 Å", "energy_meV_per_magnetic_atom": 5.0}, {"order": "spins opposed in none of the Cr–Cr pairs at 4.57 Å and half at 7.28 Å", "energy_meV_per_magnetic_atom": 11.0}]}, "structure": {"cell": {"a": 4.568, "c": 13.054}, "sites": [["Nb", "4e", 0, 0, 0.2514], ["Nb", "8g", 0, 0.5, 0.1202], ["Mo", "2a", 0, 0, 0], ["Cr", "2b", 0, 0, 0.5]], "relaxed_in": "r²SCAN", "starting_structure": "a calculated one from the Alexandria database"}, "ground_state": {"method": "r²SCAN", "program": "dft", "energy_above_hull_meV_per_atom": 69}, "notes_on_the_results": {"notes": ["By their coarse meshes of k-points, the list's energies can be several meV off.", "The polarisation is averaged over about 0.1 eV, and is negative since it favours the minority spin.", "This is the lowest state found from 11 collinear starts. The list's distances and energies, per Cr, are from rougher runs with fewer k-points, on the structure relaxed from parallel spins. With the two compared states relaxed and with the full k-points, the best other state (spins opposed in all of the pairs at 4.57 Å and half at 7.28 Å) lies 8.0 meV per Cr higher. The list leaves out further states, from +16.1 up."]}}